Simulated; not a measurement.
{"formula": "Ta2Ru3Sn2", "space_group": "R3m", "property": "elastic stiffness", "method": {"name": "r²SCAN, from the stresses under strains of about 1% with the atoms relaxed, at 0 K", "program": "dft", "known_error": "In our tests of r²SCAN on semiconductors and insulators without moments, the bulk modulus was typically 6% from the measured one (167 crystals), and the shear modulus 4%, mostly too high (57)."}, "notes": ["The constants are the independent ones, in Voigt's notation, with x along a and y in the plane of a and b.", "The first three moduli are a polycrystal's, as Hill's means of Reuss's and Voigt's bounds, and they give the sound speeds and the Debye temperature. The hydrostatic bulk modulus is a single crystal's, in the limit of zero pressure. The minimum conductivity is Cahill's estimate of what vibrations alone would carry in the same solid fully disordered, at high temperature, and isn't the crystal's.", "An elastically stable crystal can still have unstable vibrations.", "The values leave out spin–orbit coupling.", "The remaining notes are on the crystal's structure and ground state.", "In an intermetallic compound, boride, carbide or silicide of a transition metal, the gap in r²SCAN can be too wide as well as too narrow."], "structure": {"cell": {"a": 4.431, "c": 21.524}, "sites": [["Ta", "3a", 0, 0, 0], ["Ta", "3a", 0, 0, 0.4939], ["Ru", "3a", 0, 0, 0.1239], ["Ru", "3a", 0, 0, 0.6198], ["Ru", "3a", 0, 0, 0.8724], ["Sn", "3a", 0, 0, 0.254], ["Sn", "3a", 0, 0, 0.743]], "relaxed_in": "r²SCAN", "starting_structure": "a calculated one from the Open Quantum Materials Database"}, "values": {"bulk_modulus_GPa": 215, "shear_modulus_GPa": 101, "young_modulus_GPa": 262, "poisson_ratio": 0.3, "elastically_stable": true, "elastic_constants_GPa": {"C11": 359, "C12": 153, "C13": 140, "C33": 349, "C44": 96.0, "C14": 1.4}, "density_g_per_cm3": 12.3, "hydrostatic_bulk_modulus_GPa": 215, "bulk_modulus_bounds_GPa": [215, 215], "shear_modulus_bounds_GPa": [101, 101], "universal_anisotropy_index": 0.01, "bulk_over_shear_modulus": 2.12, "young_moduli_along_x_y_z_GPa": [271, 271, 272], "linear_compressibilities_along_x_y_z_per_TPa": [1.5, 1.5, 1.66], "longitudinal_sound_speed_km_per_s": 5.33, "transverse_sound_speed_km_per_s": 2.87, "mean_sound_speed_km_per_s": 3.2, "debye_temperature_K": 368, "minimum_lattice_thermal_conductivity_W_per_m_K": 0.92}, "ground_state": {"method": "r²SCAN", "program": "dft", "energy_above_hull_meV_per_atom": 0, "magnetic_order": "none"}, "run_times": {"this_property": ["r²SCAN relaxation in a fixed cell for the elastic constants, 4 runs (7 atoms, 500 k-points, 5 steps): 29 to 35 s each on 16 vCPUs (AMD EPYC), summing to 2.1 min."]}}